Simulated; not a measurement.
{"formula": "K2MnU3O12", "space_group": "R-3m", "property": "relaxed structure and formation energy", "method": {"name": "r²SCAN+U (U = 1.7 eV on Mn and 1 eV on uranium)", "program": "dft", "known_error": "On oxides and halides of Ce and uranium in our tests, it missed measured formation enthalpies by 0.04 eV per atom on average."}, "notes": ["A learned potential took the relaxation's first steps, and DFT finished it. No distortion of lower symmetry was looked for, except any that an order of spins or orbitals brings, so the crystal may be unstable against one.", "The values with spin–orbit coupling rest on a further run, with no atom moved and the spins started along c. All the others leave it out.", "The hull is built from a list of measured and predicted phases of these elements, in the same method. Most of those were relaxed by a learned potential and then loosely by DFT, which in a few left the potential's cell as it was.", "The energies of the metals with a U, and of O₂, F₂ and Cl₂, each have a shift that is fitted to measured formation enthalpies.", "A label such as O1 counts that element's sites, in the structure's order.", "The formation energy is relative to bcc K, Mn's fitted energy, uranium's fitted energy and O₂'s fitted energy.", "Our list of phases has no other structure of this formula, so none was compared.", "Uranium has no stable isotope, so this crystal is radioactive.", "Its gap is called direct or indirect in the zone of the magnetic cell, which is twice as large as the crystal's primitive cell and folds its bands.", "The formation energy isn't corrected for spin–orbit coupling.", "In our tests on oxides, the gap in r²SCAN with a U missed measured ones by 0.5 eV on average, and was about as often too wide as too narrow.", "With spin–orbit coupling a gap in r²SCAN+U is usually too narrow, so it needn't be nearer the real one than the gap without.", "r²SCAN+U can choose the wrong magnetic order, or give one to a crystal that really has none."], "caution": "Some of these results are doubtful; see the notes after them.", "structure": {"cell": {"a": 7.823, "c": 17.443}, "sites": [["K", "6c", 0, 0, 0.3556], ["Mn", "3a", 0, 0, 0], ["U", "9d", 0.5, 0, 0.5], ["O", "18h", 0.1155, 0.8845, 0.9399], ["O", "18h", 0.1267, 0.8733, 0.2005]], "relaxed_in": "r²SCAN+U (U = 1.7 eV on Mn and 1 eV on uranium)", "before_relaxation": {"source": "a calculated one from the Alexandria database", "space_group": "R-3m", "cell": {"a": 7.867, "c": 17.709}, "sites": [["K", "6c", 0, 0, 0.3597], ["Mn", "3a", 0, 0, 0], ["U", "9d", 0.5, 0, 0.5], ["O", "18h", 0.117, 0.883, 0.9396], ["O", "18h", 0.127, 0.873, 0.1987]]}}, "values": {"formation_energy_eV_per_atom": -2.775, "energy_above_hull_meV_per_atom": 81, "band_gap_eV": 2.01, "gap_is_direct": false, "least_direct_gap_eV": 2.14, "density_g_per_cm3": 5.6, "volume_Å3_per_atom": 17.12, "magnetic_order": "antiferromagnetic", "kind_of_order_is_decided_in_this_method": false, "net_moment_μB_per_formula_unit": 0.0, "band_gap_with_spin_orbit_eV": 1.63, "dimensions_of_bonding": 3, "is_polar": false, "nearest_neighbours_Å": {"Mn–O": 1.88, "U–O": 1.98, "K–O": 3.2}, "neighbours": {"K": "9 O (3 at 3.20, 3 at 3.28 and 3 at 3.40 Å) [6 more O at 4.03 Å]", "Mn": "6 O at 1.88 Å [MnO₆ octahedron]", "U": "6 O (2 at 1.98 and 4 at 2.13 Å) [UO₆ octahedron]", "O1": "1 Mn at 1.88 Å, 1 U at 1.98 Å and 1 K at 3.28 Å", "O2": "2 U at 2.13 Å (134° apart) and 2 K at 3.20 and 3.40 Å"}, "shortest_distances_of_other_pairs_Å": {"Mn–U": 3.68, "U–U": 3.91, "K–U": 4.0}, "lowest_mixture_of_other_formulas": [{"formula": "K2U2O7", "space_group": "P2_1", "share_of_atoms": 0.611, "formation_energy_eV_per_atom": -3.027, "structure_is_from": "the Materials Project"}, {"formula": "UO3", "space_group": "I4/mmm", "share_of_atoms": 0.222, "formation_energy_eV_per_atom": -3.15, "structure_is_from": "our own calculations"}, {"formula": "MnO2", "space_group": "P4_2/mnm", "share_of_atoms": 0.167, "formation_energy_eV_per_atom": -1.836, "structure_is_from": "the Materials Project"}], "energy_above_that_mixture_meV_per_atom": 81}, "notes_on_the_results": {"notes": ["Through its 6 O, Mn shares corners with 6 U. Through its 6 O, U shares corners with 2 Mn and 4 U (U–O–U 134°). That count leaves out K.", "The magnetic order is undecided, since the lowest states are too close to rank with confidence. The spins lie 7.4 Å or more apart and hardly couple, so they would be paramagnetic at all but the lowest temperatures.", "Occupations of the d and f shells' natural orbitals, out of 1 for each spin, with U = 1.7 eV on Mn and 1 eV on uranium: Mn, majority 0.99 × 3, 0.48 × 2 and minority 0.32 × 2, 0.12 × 3; U, 0.34, 0.26, 0.25, 0.16, 0.14, 0.11, 0.00 in both spins.", "Its band edges weren't searched for again with spin–orbit coupling, so its gap with that may be too wide."]}, "run_times": {"relaxation_and_ground_state": ["The learned potential PET-OMat, first guess at the structure, which DFT may not use (18 atoms): 12 s on 4 vCPUs (AMD EPYC).", "r²SCAN+U single point, 5 runs: from 11 s (18 atoms, 3×3×3 k-mesh, light settings) to 19 s (36 atoms, 16 k-points, spin-polarised, light settings) on 4 vCPUs (AMD EPYC), summing to 72 s.", "r²SCAN+U single point, 5 runs (spin-polarised): from 12 s (18 atoms, 5×5×5 k-mesh) to 63 s (36 atoms, 108 k-points) on 16 vCPUs (AMD EPYC), summing to 2.2 min.", "r²SCAN+U relaxation (18 atoms, 3×3×3 k-mesh, spin-polarised, 7 steps): 35 s on 16 vCPUs (AMD EPYC).", "r²SCAN+U single point with band energies, 3 runs (36 atoms, spin-polarised): from 27 s (15 k-points, bands at 12 k-points) to 2.0 min (108 k-points, bands at 52 k-points) on 16 vCPUs (AMD EPYC), summing to 4.0 min.", "r²SCAN+U+SOC single point with band energies (36 atoms, 15 k-points, bands at 12 k-points): 3.9 min on 16 vCPUs (AMD EPYC).", "Together these used 2.9 vCPU-hours."]}}